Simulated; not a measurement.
{"series": "The ions of CuH₂₋ₙ(hfac)ₙ, in the gas", "what_changes": "the number of H ligands that hfac replaces, n", "about": "These values are gathered from the members' own records, and the series may have further members that aren't given here. A pair of members is compared in the methods that have both. The methods disagree on it if two put it in opposite orders, each by more than any stated margin, and it's otherwise too close to tell if one is within that margin. Signs are counted likewise. A percentage is null where the mean size is within the margin. Agreement between methods doesn't show that they're right.", "quantities": [{"quantity": "the vertical ionisation energy, in eV", "methods_and_checks": ["Single points in PySCF, in a triple-zeta basis with diffuse functions (quadruple zeta for CCSD(T)), on ωB97X-D3(BJ) structures, with a shared spin–orbit shift and, unless the value is vertical, zero-point energy. A member may never have been made. The check that follows covers only the members that are marked as within it. On 24 measured vertical ionisation energies of transition metals' compounds (d⁰ and d¹⁰ halides and oxides, metallocenes and two carbonyls), ωB97M-V is off by a mean of 0.22 eV (2.3%), which passes the limit of 5% that was set beforehand, as do its trends."], "members": [{"member": "CuH2", "note": "In ωB97M-V, CuH2⁺ at the neutral's structure is a mixture of spins (⟨S²⟩ is 0.30, against 0.00 for a pure singlet), and no energy is corrected for that.", "ωB97M-V": 9.87, "PBE0-D3(BJ)": 9.85, "r²SCAN-D4": 9.83, "B2GP-PLYP-D3(BJ)": 9.25, "CCSD(T)": 9.54}, {"member": "CuH(hfac)", "ωB97M-V": 10.05, "PBE0-D3(BJ)": 10.04, "r²SCAN-D4": 9.9, "B2GP-PLYP-D3(BJ)": 10.26}, {"member": "Cu(hfac)2", "ωB97M-V": 9.99, "PBE0-D3(BJ)": 9.58, "r²SCAN-D4": 9.23, "B2GP-PLYP-D3(BJ)": 10.16}], "agreement": {"margin": 0.05, "all methods": {"on_each_member's_sign": {"agree": 3, "disagree": 0}, "on_each_pair's_order": {"agree": 2, "disagree": 1}}, "PBE0-D3(BJ) against ωB97M-V": {"on_each_member's_sign": {"agree": 3, "disagree": 0}, "on_each_pair's_order": {"agree": 2, "disagree": 1}, "mean_difference": -0.147, "mean_absolute_difference_as_percent_of_the_mean_size": 1.5, "mean_absolute_difference_in_changes_between_members_as_percent_of_their_mean_size": 222.2}, "r²SCAN-D4 against ωB97M-V": {"on_each_member's_sign": {"agree": 3, "disagree": 0}, "on_each_pair's_order": {"agree": 2, "disagree": 1}, "mean_difference": -0.317, "mean_absolute_difference_as_percent_of_the_mean_size": 3.2, "mean_absolute_difference_in_changes_between_members_as_percent_of_their_mean_size": 400.0}, "B2GP-PLYP-D3(BJ) against ωB97M-V": {"on_each_member's_sign": {"agree": 3, "disagree": 0}, "on_each_pair's_order": {"agree": 3, "disagree": 0}, "mean_difference": -0.08, "mean_absolute_difference_as_percent_of_the_mean_size": 3.3, "mean_absolute_difference_in_changes_between_members_as_percent_of_their_mean_size": 461.1}}}, {"quantity": "the adiabatic ionisation energy, in eV", "methods_and_checks": ["Single points in PySCF, in a triple-zeta basis with diffuse functions (quadruple zeta for CCSD(T)), on ωB97X-D3(BJ) structures, with a shared spin–orbit shift and, unless the value is vertical, zero-point energy. A member may never have been made. Each ion has the lowest form that any start reached. Other isomers weren't searched for, and may lie lower. The check that follows covers only the members that are marked as within it. On 23 measured adiabatic ionisation energies of transition metals' compounds (small oxides, carbonyls, Cp compounds and three monofluorides), ωB97M-V is off by a mean of 0.22 eV (2.9%), which passes the limit of 5% that was set beforehand, as do its trends."], "members": [{"member": "CuH2", "note": "CuH2⁺ has 1 new H–H contact at a bonding distance (0.78 Å). So this value isn't comparable with an intact ion's. The double hybrid lies 0.69 eV outside the other functionals' range for this value. Either side may be wrong, as where one determinant describes a species badly.", "ωB97M-V": 6.65, "PBE0-D3(BJ)": 6.82, "r²SCAN-D4": 7.33, "B2GP-PLYP-D3(BJ)": 5.95, "CCSD(T)": 6.52}, {"member": "CuH(hfac)", "note": "CuH(hfac)⁺ has 1 stretched or broken Cu–H bond (2.84 Å) and 1 new O–H contact at a bonding distance (0.97 Å). So this value isn't comparable with an intact ion's.", "ωB97M-V": 7.16, "PBE0-D3(BJ)": 7.33, "r²SCAN-D4": 7.85, "B2GP-PLYP-D3(BJ)": 6.65}, {"member": "Cu(hfac)2", "note": "The singlet of Cu(hfac)2⁺ lies too close to its triplet to be sure of its spin.", "ωB97M-V": 9.52, "PBE0-D3(BJ)": 9.44, "r²SCAN-D4": 9.27, "B2GP-PLYP-D3(BJ)": 9.68}], "agreement": {"margin": 0.05, "all methods": {"on_each_member's_sign": {"agree": 3, "disagree": 0}, "on_each_pair's_order": {"agree": 3, "disagree": 0}}, "PBE0-D3(BJ) against ωB97M-V": {"on_each_member's_sign": {"agree": 3, "disagree": 0}, "on_each_pair's_order": {"agree": 3, "disagree": 0}, "mean_difference": 0.0867, "mean_absolute_difference_as_percent_of_the_mean_size": 1.8, "mean_absolute_difference_in_changes_between_members_as_percent_of_their_mean_size": 8.7}, "r²SCAN-D4 against ωB97M-V": {"on_each_member's_sign": {"agree": 3, "disagree": 0}, "on_each_pair's_order": {"agree": 3, "disagree": 0}, "mean_difference": 0.373, "mean_absolute_difference_as_percent_of_the_mean_size": 6.9, "mean_absolute_difference_in_changes_between_members_as_percent_of_their_mean_size": 32.8}, "B2GP-PLYP-D3(BJ) against ωB97M-V": {"on_each_member's_sign": {"agree": 3, "disagree": 0}, "on_each_pair's_order": {"agree": 3, "disagree": 0}, "mean_difference": -0.35, "mean_absolute_difference_as_percent_of_the_mean_size": 5.9, "mean_absolute_difference_in_changes_between_members_as_percent_of_their_mean_size": 30.0}}}, {"quantity": "the adiabatic electron affinity, in eV", "methods_and_checks": ["Single points in PySCF, in a triple-zeta basis with diffuse functions (quadruple zeta for CCSD(T)), on ωB97X-D3(BJ) structures, with a shared spin–orbit shift and, unless the value is vertical, zero-point energy. A member may never have been made. Each ion has the lowest form that any start reached. Other isomers weren't searched for, and may lie lower. The check that follows covers only the members that are marked as within it. On 36 measured adiabatic electron affinities of transition metals' compounds (mostly oxides and carbonyls, with only two halides), ωB97M-V is off by a mean of 0.20 eV (9.8%), which passes the limit of 12% that was set beforehand, as do its trends."], "members": [{"member": "CuH2", "note": "The double hybrid lies 0.67 eV outside the other functionals' range for this value. Either side may be wrong, as where one determinant describes a species badly.", "ωB97M-V": 2.49, "PBE0-D3(BJ)": 2.37, "r²SCAN-D4": 2.33, "B2GP-PLYP-D3(BJ)": 3.16, "CCSD(T)": 2.59}, {"member": "CuH(hfac)", "note": "The double hybrid lies 0.63 eV outside the other functionals' range for this value. Either side may be wrong, as where one determinant describes a species badly.", "ωB97M-V": 2.91, "PBE0-D3(BJ)": 2.77, "r²SCAN-D4": 2.74, "B2GP-PLYP-D3(BJ)": 3.54}, {"member": "Cu(hfac)2", "ωB97M-V": 2.96, "PBE0-D3(BJ)": 2.8, "r²SCAN-D4": 2.72, "B2GP-PLYP-D3(BJ)": 3.48}], "agreement": {"margin": 0.05, "all methods": {"on_each_member's_sign": {"agree": 3, "disagree": 0}, "on_each_pair's_order": {"agree": 2, "disagree": 0, "too_close_to_tell": 1}}, "PBE0-D3(BJ) against ωB97M-V": {"on_each_member's_sign": {"agree": 3, "disagree": 0}, "on_each_pair's_order": {"agree": 2, "disagree": 0, "too_close_to_tell": 1}, "mean_difference": -0.14, "mean_absolute_difference_as_percent_of_the_mean_size": 5.0, "mean_absolute_difference_in_changes_between_members_as_percent_of_their_mean_size": 8.5}, "r²SCAN-D4 against ωB97M-V": {"on_each_member's_sign": {"agree": 3, "disagree": 0}, "on_each_pair's_order": {"agree": 2, "disagree": 0, "too_close_to_tell": 1}, "mean_difference": -0.19, "mean_absolute_difference_as_percent_of_the_mean_size": 6.8, "mean_absolute_difference_in_changes_between_members_as_percent_of_their_mean_size": 17.0}, "B2GP-PLYP-D3(BJ) against ωB97M-V": {"on_each_member's_sign": {"agree": 3, "disagree": 0}, "on_each_pair's_order": {"agree": 2, "disagree": 0, "too_close_to_tell": 1}, "mean_difference": 0.607, "mean_absolute_difference_as_percent_of_the_mean_size": 21.8, "mean_absolute_difference_in_changes_between_members_as_percent_of_their_mean_size": 31.9}}}, {"quantity": "the peak of the total cross section for ionisation by electrons, in Å²", "methods_and_checks": ["The binary-encounter-Bethe (BEB) model, on PySCF's Hartree–Fock orbitals with its threshold moved to DFT's ionisation energy, or on G₀W₀'s levels from ωB97X-D3(BJ). Both have core potentials beyond Ne. On 1 measured peak cross section of a transition metal's compound, BEB on Hartree–Fock's levels is off by 0.30 Å² (2.0%), but that is too few to judge."], "members": [{"member": "CuH2", "BEB on Hartree–Fock's levels": 4.01, "BEB on G₀W₀'s levels": 4.37}, {"member": "CuH(hfac)", "BEB on Hartree–Fock's levels": 17.3, "BEB on G₀W₀'s levels": 21.1}, {"member": "Cu(hfac)2", "BEB on Hartree–Fock's levels": 31.2, "BEB on G₀W₀'s levels": 38.2}], "agreement": {"BEB on G₀W₀'s levels against BEB on Hartree–Fock's levels": {"on_each_member's_sign": {"agree": 3, "disagree": 0}, "on_each_pair's_order": {"agree": 3, "disagree": 0}, "mean_difference": 3.72, "mean_absolute_difference_as_percent_of_the_mean_size": 21.3, "mean_absolute_difference_in_changes_between_members_as_percent_of_their_mean_size": 24.4}}}, {"quantity": "the mean static electronic polarisability, in Å³", "methods_and_checks": ["ωB97M-V without its VV10 term, in PySCF, with all electrons in x2c-TZVPPall and diffuse functions. The polarisability is the electronic part alone, from the dipole in small static fields. The check that follows covers only the members that are marked as within it. On 16 measured polarisabilities (of hydrides, halides, three metallocenes and OsO4), ωB97M-V is off by a mean of 0.31 Å³ (3.6%), which passes the limit of 6% that was set beforehand, as do its trends."], "members": [{"member": "CuH2", "ωB97M-V": 5.31}, {"member": "CuH(hfac)", "ωB97M-V": 15.3}, {"member": "Cu(hfac)2", "ωB97M-V": 25.9}]}]}